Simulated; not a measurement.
{"formula": "TbZnB5O10", "space_group": "P2_1/c", "property": "band gap", "method": {"name": "HSE06, without phonons or spin–orbit coupling", "program": "our DFT code"}, "notes": ["Real 4f levels can lie within the gap, and absorb light below it.", "Coordinates of k are in the reciprocal axes of the conventional cell.", "The remaining notes are on the crystal's structure and ground state.", "Tb is calculated as trivalent, with its 4f electrons held in the core, so their moment and levels are left out. Its PAW file is pslibrary's, regenerated with an added f projector that was set by agreement with VASP."], "values": {"band_gap_eV": 7.28, "gap_type": "indirect", "valence_top_at": "zone-boundary point k = (0.5, 0.5, 0)", "conduction_bottom_at": "Γ", "least_direct_gap_eV": 7.36, "least_direct_gap_at": "Γ"}, "structure": {"cell": {"a": 8.549, "b": 7.595, "c": 12.277, "beta": 130.44}, "sites": [["Tb", "4e", 0.0553, 0.1825, 0.2392], ["Zn", "4e", 0.4804, 0.59, 0.8736], ["B", "4e", 0.0861, 0.6748, 0.6048], ["B", "4e", 0.1512, 0.6019, 0.9926], ["B", "4e", 0.2788, 0.0313, 0.0562], ["B", "4e", 0.3384, 0.5746, 0.2561], ["B", "4e", 0.4774, 0.1881, 0.9122], ["O", "4e", 0.0246, 0.731, 0.9789], ["O", "4e", 0.0951, 0.107, 0.9193], ["O", "4e", 0.1159, 0.5545, 0.8734], ["O", "4e", 0.1895, 0.7045, 0.2275], ["O", "4e", 0.2343, 0.5293, 0.6499], ["O", "4e", 0.3074, 0.5331, 0.1243], ["O", "4e", 0.3125, 0.0915, 0.8026], ["O", "4e", 0.3276, 0.6261, 0.5095], ["O", "4e", 0.4229, 0.1514, 0.4297], ["O", "4e", 0.4557, 0.1488, 0.1373]], "relaxed_in": "r²SCAN", "starting_structure": "a measured one from the Crystallography Open Database"}, "ground_state": {"method": "r²SCAN", "program": "our DFT code", "energy_above_hull_meV_per_atom": 3, "band_gap_eV": 6.0, "magnetic_order_without_4f_moments": "none"}, "notes_on_the_results": {"notes": ["The remaining notes are on the crystal's structure and ground state.", "Tb's filled 4f level can really lie above the anions' bands, and narrow the gap greatly. Tb₂O₃'s measured optical gap is 3.8 eV (quoted by Gillen et al., arXiv:1208.0503), while in our test HSE06 gave 5.1 with Tb's 4f shell frozen."], "on_the_method": {"known_error": "In our tests on 19 crystals other than halides to which it gave over 6 eV, HSE06 missed the measured gap, mostly an edge of absorption, by 0.65 eV on average, and was usually too narrow."}}, "run_times": {"this_property": ["Our DFT code, HSE06 single point with band energies (68 atoms, 12 k-points, bands at 8 k-points): 2.0 h on 16 vCPUs (AMD EPYC)."]}}